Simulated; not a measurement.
{"formula": "HfPN3", "space_group": "C2/c", "property": "electric field gradients and quadrupole couplings", "method": {"name": "r²SCAN", "program": "dft", "known_error": "In our tests on 74 crystals, 83 quadrupole couplings of various elements lay typically 10% from the measured ones, and within 25% four times in five, though small ones can be far off."}, "notes": ["The gradients are for atoms at rest. Vzz is the tensor's principal value of largest size. A coupling is the size of eQVzz/h, for the isotope's tabulated quadrupole moment Q (Stone, IAEA, INDC(NDS)-0833, 2021). A site's number counts its element's sites in the structure's order.", "Spin–orbit coupling is left out, which can move the gradients at and beside Hf. In our tests it moved some heavy elements' by next to nothing, and Bi's in Bi₂Se₃ by over half.", "The remaining notes are on the crystal's structure and ground state.", "The gap in r²SCAN is typically 20 to 30% too narrow, by our tests."], "caution": "Some of these results are doubtful; see the notes after them.", "values": {"sites": {"Hf1": {"Vzz_1e21_V_per_m2": -5.93, "asymmetry": 0.82, "isotope": "177Hf", "quadrupole_coupling_size_MHz": 483, "highest_NQR_line_MHz": 96.0}, "Hf2": {"Vzz_1e21_V_per_m2": -42.4, "asymmetry": 0.6, "isotope": "177Hf", "quadrupole_coupling_size_MHz": 3454, "highest_NQR_line_MHz": 712}, "P": {"Vzz_1e21_V_per_m2": -4.93, "asymmetry": 0.48}, "N1": {"Vzz_1e21_V_per_m2": 3.74, "asymmetry": 0.79, "Vzz_axis": "towards a neighbouring P", "isotope": "14N", "quadrupole_coupling_size_MHz": 1.85, "highest_NQR_line_MHz": 1.75}, "N2": {"Vzz_1e21_V_per_m2": 3.03, "asymmetry": 0.33, "Vzz_axis": "at 17° to its shortest bond (to P)", "isotope": "14N", "quadrupole_coupling_size_MHz": 1.5, "highest_NQR_line_MHz": 1.24}, "N3": {"Vzz_1e21_V_per_m2": 4.9, "asymmetry": 0.4, "Vzz_axis": "at 22° to its shortest bond (to P)", "isotope": "14N", "quadrupole_coupling_size_MHz": 2.42, "highest_NQR_line_MHz": 2.06}}}, "structure": {"cell": {"a": 9.774, "b": 8.764, "c": 5.234, "beta": 105.22}, "sites": [["Hf", "4e", 0, 0.1021, 0.25], ["Hf", "4e", 0, 0.6748, 0.25], ["P", "8f", 0.2095, 0.4068, 0.2553], ["N", "8f", 0.1202, 0.1048, 0.6546], ["N", "8f", 0.1282, 0.2561, 0.1327], ["N", "8f", 0.1428, 0.4677, 0.5044]], "relaxed_in": "r²SCAN", "starting_structure": "a guess, made by putting other elements into another crystal's structure, and relaxing or resizing it with learned potentials"}, "ground_state": {"method": "r²SCAN", "program": "dft", "energy_above_hull_meV_per_atom": 0, "magnetic_order": "none"}, "notes_on_the_results": {"notes": ["By Löwdin's projections, N1's p orbital along the axis of Vzz holds 1.35 electrons, and the two across it 1.55 each on average; N2's p orbital along the axis of Vzz holds 1.36 electrons, and the two across it 1.53 each on average; N3's p orbital along the axis of Vzz holds 1.31 electrons, and the two across it 1.57 each on average. These counts move charge from anions to cations, so they compare only between sites with like neighbours, and to about 0.03 electron. In our tests such counts followed large changes of a gradient, but not always those of about 10%.", "Where the asymmetry is near 1, Vzz's sign and axis say little.", "The remaining notes are on the crystal's structure and ground state.", "Started from a learned potential's guess instead, DFT relaxes the crystal into another form, with space group C2/c and 11.52 Å³ per atom, which is 8 meV per atom lower, and which the energy above the hull doesn't count."]}, "run_times": {"this_property": ["r²SCAN single point with electric field gradients (20 atoms, 180 k-points): 9 s on 16 vCPUs (AMD EPYC).", "r²SCAN single point (20 atoms, 180 k-points): 13 s on 16 vCPUs (AMD EPYC).", "Together these used 5.9 vCPU-minutes."]}}